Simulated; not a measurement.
{"formula": "Y3CuGeSe7", "space_group": "P6_3", "property": "point defect", "of": {"defect": "Zr on Y's site"}, "method": {"name": "HSE06 supercell at one k-point, with the atoms held where r²SCAN left them after a search in PBEsol, and corrected for its size", "program": "VASP 6.6.1, with our DFT code for the band gap and the permittivities, and pydefect 0.10.1 for the correction"}, "notes": ["Charges from +1 to −1 were calculated, in a supercell of 48 atoms whose images lie 10.3 Å apart. There, at one mean-value k-point, away from Γ, VASP relaxed eleven defect structures with PBEsol, and then, with r²SCAN, the best at each charge that the defect held. A relaxation stops, often at its first step in the second functional, once it is predicted to gain under 4 meV more in the first or 8 meV in the second, and that gain is counted. One that runs out of steps may have up to 50 meV left. The size correction (after Kumagai and Oba) uses a static permittivity of 16.2 to 16.9 by axis.", "Only the nearest neighbours are listed, so longer bonds may be left out.", "The remaining notes are on the crystal's structure and ground state.", "r²SCAN puts Cu's and Ag's filled d levels too high, so such a compound's gap is typically 0.6 to 1.1 eV too narrow, and can close."], "caution": "Some of these results are doubtful; see the notes after them.", "structure": {"cell": {"a": 10.267, "c": 6.18}, "sites": [["Y", "6c", 0.1406, 0.3573, 0], ["Cu", "2a", 0, 0, 0.4282], ["Ge", "2b", "1/3", "2/3", 0.5832], ["Se", "2b", "1/3", "2/3", 0.2038], ["Se", "6c", 0.0938, 0.5724, 0.7456], ["Se", "6c", 0.1064, 0.2615, 0.4491]], "relaxed_in": "r²SCAN", "starting_structure": "a calculated one from the Materials Project"}, "values": {"host_band_gap_eV": 2.06, "stable_charges": [1, 0], "transition_levels": [{"charges": "+1/0", "above_valence_band_eV": 1.62, "below_conduction_band_eV": 0.44}]}, "ground_state": {"method": "r²SCAN", "program": "our DFT code", "energy_above_hull_meV_per_atom": 9, "magnetic_order": "none"}, "notes_on_the_results": {"notes": ["VASP then ran HSE06 on three of the defect's structures and on the perfect cell, with the atoms held. Those are the states that were stable in r²SCAN or might become so, with any other spin that lay lowest in PBEsol but that neither of the two could hold, and the hybrid hasn't tested any other charge. The valence-band top is the perfect cell's highest level, moved by r²SCAN's step from its k-point to the true top, and the gap of 2.1 eV is HSE06's by our DFT code.", "As the Fermi level rises through the gap, the defect's charge goes from +1 to 0. (+1/0) lies 1.62 eV above the valence-band top and 0.44 eV below the conduction-band bottom. No negative state was found to be stable in the gap (though the crossing (0/−1) lies only 0.05 eV inside the conduction band).", "Counting from the valence-band top, the study from r²SCAN's energies, in the same gap, has (+1/0) at 1.65 eV.", "At a charge of +1, it has 7 Se at 2.69 to 3.15 Å and 1 Cu at 3.07 Å, where Y had 7 Se at 2.85 to 3.22 Å and 1 Cu at 3.23 Å. At a charge of 0, with one unpaired electron and 82% of the atoms' spin on one Zr, it has 7 Se at 2.80 to 3.18 Å and 1 Cu at 3.22 Å, where Y had 7 Se at 2.85 to 3.22 Å and 1 Cu at 3.23 Å.", "Where Zr has a partly filled d or f shell, its levels are less sure, since its structures and spins come from semilocal functionals, and a hybrid too can misplace such a shell. At a charge of −1 the extra electrons spread widely from each of the search's usual starting structures that settled in PBEsol, whose conduction band lies too low. So four distorted starting structures were relaxed again at a k-point where that band lies 0.28 eV higher. None gave a settled structure with those electrons localised in the gap. A DX centre isn't ruled out."], "on_the_method": {"known_error": "Twenty donors' levels were 0.13 eV from measured ones on average, but the eight deeper than 0.1 eV were 0.3 off and the worst 1.2."}}, "run_times": {"this_property": ["Our DFT code, r²SCAN single point (24 atoms, 36 k-points): 33 s on 4 vCPUs (AMD EPYC).", "Our DFT code, HSE06 single point with band energies (24 atoms, 45 k-points, bands at 2 k-points): 3.8 min on 32 vCPUs (AMD EPYC).", "Our DFT code, r²SCAN single point with band energies (24 atoms, 45 k-points, bands at 4 k-points): 33 s on 4 vCPUs (AMD EPYC).", "Our DFT code, r²SCAN DFPT Γ-point phonons, permittivity and Born charges with their ground state (24 atoms, 45 k-points, further k-points of its own for the field's response): 3.3 min on 16 vCPUs (AMD EPYC).", "pydefect, finite-size charge corrections, 14 runs: 2 to 3 s each on 4 vCPUs, summing to 29 s.", "Its runs, timed or not, include those on the perfect crystal, and the semilocal search for the defect's structures."]}}